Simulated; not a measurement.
{"material": "amorphous P₀.₈Y₀.₂O₂.₃ on 3C-SiC", "family": "amorphous insulators on silicon, germanium and other cubic channels", "design": {"channel": "3C-SiC", "host": "P", "guest": "Y", "share": 0.2, "nitrogen": 0}, "what": "one periodic stack of amorphous P₀.₈Y₀.₂O₂.₃ and 3C-SiC(001), with two interfaces", "formula": "Y5C60O80P21Si70", "method": "A stack is periodic, with two abrupt interfaces on 3C-SiC(001), and has no native oxide, interlayer, hydrogen or fixed charge. Both of the channel's faces end in Si. The insulator has just enough extra anions to take the electrons of the faces' cut bonds. The insulator was melted and quenched between the faces by the learned potential PET-MAD, with every mass set to 25 u, under restraints that keep the channel whole, its back bonds free of anions, the anions apart and the film unpolarised. Then r²SCAN relaxed it for up to about eight steps at one k-point, with the channel's inner planes held, and lined up the two sides by the potentials at their atoms. The insulator's edges are medians over 6 cells of the glass alone, which PET-MAD quenched and r²SCAN relaxed. They are from PBE0 with 1/ε∞ of exact exchange, in one snapshot of PET-MAD's zero-point and 300 K vibrations. The channel's edges are HSE06's at r²SCAN's lattice, with the valence edge raised as spin–orbit coupling raises r²SCAN's. The code is our DFT code, but for the channel's lattice and spin–orbit shift and the glass's ε∞, which are VASP's.", "check_against_measurements": {"summary": "This method failed its check, against internal photoemission from one group on 12 channels and photoemission from seven groups on silicon. Between channels, a change in the insulator's conduction edge over the channel's valence edge was 0.68 eV off (root mean square), where 0.5 was allowed and predicting no change gives 0.70. A change of insulator was 0.69 eV off for electrons, against 0.64, and 0.87 for holes, against 0.92. Without silica, both were about twice as far off as predicting no change. Against internal photoemission, the conduction edges of insulators other than silica lay 0.5 eV too low on silicon, on average, and 0.5 eV too high on germanium. Barriers for holes were 0.7 eV too high on average, and Al₂O₃'s and HfO₂'s on silicon 0.9 to 2.3 eV too high. Nine of the alloy channels weren't compared, SiGe among them. The channel's gap, which the barrier for electrons subtracts, is unchecked, as are the density, the permittivity and the bonds.", "properties": {}}, "caveats": ["The potential feels no long-range field, and it sets where the ions near the interface end up, and so the interface's dipole. Melting eight pairs again in r²SCAN moved their mean barriers by up to 0.7 eV, and the standard errors leave that out.", "A stack has a gap if r²SCAN gives it over 0.3 eV at its one k-point. The others are averaged in, and the mean is unsound if they are the majority.", "By our own rule, a cell is partly crystallised if its cations' strongest Bragg peak is over half a perfect crystal's. Glassy ones have 0.15 to 0.4 of it, and some lie between.", "The hybrid's gaps of these glasses can miss those of real films by about 2 eV either way. Silica's is 9.9 eV against a measured 8.9 (Afanas'ev and Stesmans, 2000)."], "this_stack": {"electron_barrier_ev": 3.816, "hole_barrier_ev": 3.237, "r2scan_gap_at_one_k_point_ev": 1.829}, "mean_of_all_stacks": {"electron_barrier_ev": 3.968, "hole_barrier_ev": 3.085, "percent_with_a_gap": 80.0}, "partly_crystallised": false, "strongest_bragg_peak_of_the_cations": 0.325, "mean_atom_of_the_channel_faces": {"bonds_to_insulator_anions": 2.05, "bonds_to_insulator_cations": 0.0, "bonds_along_the_face": 0.0, "share_with_under_four_bonds": 0.0}, "largest_force_left_ev_angstrom": 0.202, "quench_ps": 13.8, "structure_from_learned_potential": {"lattice_angstrom": [[8.708, 4.354, 0.0], [-4.354, 8.708, 0.0], [0.0, 0.0, 35.151]], "sites_fractional": [["Si", 0.9979, 0.0033, 0.3701], ["Si", 0.2913, 0.0991, 0.3701], ["Si", 0.2248, 0.41, 0.3763], ["Si", 0.503, 0.5014, 0.3667], ["Si", 0.415, 0.806, 0.3687], ["Si", 0.7035, 0.9017, 0.37], ["Si", 0.5755, 0.1926, 0.3673], ["Si", 0.8571, 0.2872, 0.3725], ["Si", 0.7786, 0.5873, 0.3693], ["Si", 0.1262, 0.7262, 0.3758], ["C", 0.2437, 0.2563, 0.3425], ["C", 0.3503, 0.9525, 0.3395], ["C", 0.4538, 0.6537, 0.3384], ["C", 0.543, 0.3479, 0.3376], ["C", 0.6444, 0.0462, 0.339], ["C", 0.7526, 0.7478, 0.341], ["C", 0.8415, 0.4423, 0.3405], ["C", 0.9433, 0.1543, 0.3415], ["C", 0.054, 0.8529, 0.3407], ["C", 0.1476, 0.5551, 0.3466], ["Si", 0.0952, 0.2042, 0.3107], ["Si", 0.2008, 0.9007, 0.309], ["Si", 0.2987, 0.6017, 0.3102], ["Si", 0.3934, 0.2998, 0.3087], ["Si", 0.498, 0.9992, 0.3082], ["Si", 0.6027, 0.7012, 0.3084], ["Si", 0.6955, 0.3968, 0.3081], ["Si", 0.7968, 0.0993, 0.3092], ["Si", 0.9033, 0.7985, 0.3101], ["Si", 0.9988, 0.4992, 0.312], ["C", 0.15, 0.05, 0.2787], ["C", 0.45, 0.15, 0.2787], ["C", 0.35, 0.45, 0.2787], ["C", 0.65, 0.55, 0.2787], ["C", 0.55, 0.85, 0.2787], ["C", 0.85, 0.95, 0.2787], ["C", 0.75, 0.25, 0.2787], ["C", 0.05, 0.35, 0.2787], ["C", 0.95, 0.65, 0.2787], ["C", 0.25, 0.75, 0.2787], ["Si", 0.0, 0.0, 0.2477], ["Si", 0.3, 0.1, 0.2477], ["Si", 0.2, 0.4, 0.2477], ["Si", 0.5, 0.5, 0.2477], ["Si", 0.4, 0.8, 0.2477], ["Si", 0.7, 0.9, 0.2477], ["Si", 0.6, 0.2, 0.2477], ["Si", 0.9, 0.3, 0.2477], ["Si", 0.8, 0.6, 0.2477], ["Si", 0.1, 0.7, 0.2477], ["C", 0.25, 0.25, 0.2168], ["C", 0.35, 0.95, 0.2168], ["C", 0.45, 0.65, 0.2168], ["C", 0.55, 0.35, 0.2168], ["C", 0.65, 0.05, 0.2168], ["C", 0.75, 0.75, 0.2168], ["C", 0.85, 0.45, 0.2168], ["C", 0.95, 0.15, 0.2168], ["C", 0.05, 0.85, 0.2168], ["C", 0.15, 0.55, 0.2168], ["Si", 0.1, 0.2, 0.1858], ["Si", 0.2, 0.9, 0.1858], ["Si", 0.3, 0.6, 0.1858], ["Si", 0.4, 0.3, 0.1858], ["Si", 0.5, 1.0, 0.1858], ["Si", 0.6, 0.7, 0.1858], ["Si", 0.7, 0.4, 0.1858], ["Si", 0.8, 0.1, 0.1858], ["Si", 0.9, 0.8, 0.1858], ["Si", 1.0, 0.5, 0.1858], ["C", 0.15, 0.05, 0.1548], ["C", 0.45, 0.15, 0.1548], ["C", 0.35, 0.45, 0.1548], ["C", 0.65, 0.55, 0.1548], ["C", 0.55, 0.85, 0.1548], ["C", 0.85, 0.95, 0.1548], ["C", 0.75, 0.25, 0.1548], ["C", 0.05, 0.35, 0.1548], ["C", 0.95, 0.65, 0.1548], ["C", 0.25, 0.75, 0.1548], ["Si", 0.0, 0.0, 0.1239], ["Si", 0.3, 0.1, 0.1239], ["Si", 0.2, 0.4, 0.1239], ["Si", 0.5, 0.5, 0.1239], ["Si", 0.4, 0.8, 0.1239], ["Si", 0.7, 0.9, 0.1239], ["Si", 0.6, 0.2, 0.1239], ["Si", 0.9, 0.3, 0.1239], ["Si", 0.8, 0.6, 0.1239], ["Si", 0.1, 0.7, 0.1239], ["C", 0.25, 0.25, 0.0929], ["C", 0.35, 0.95, 0.0929], ["C", 0.45, 0.65, 0.0929], ["C", 0.55, 0.35, 0.0929], ["C", 0.65, 0.05, 0.0929], ["C", 0.75, 0.75, 0.0929], ["C", 0.85, 0.45, 0.0929], ["C", 0.95, 0.15, 0.0929], ["C", 0.05, 0.85, 0.0929], ["C", 0.15, 0.55, 0.0929], ["Si", 0.1007, 0.2024, 0.0615], ["Si", 0.1983, 0.8983, 0.0617], ["Si", 0.2957, 0.5973, 0.0611], ["Si", 0.4028, 0.2984, 0.0618], ["Si", 0.5047, 0.0003, 0.061], ["Si", 0.5997, 0.6992, 0.0628], ["Si", 0.7006, 0.4, 0.0618], ["Si", 0.7955, 0.1027, 0.0602], ["Si", 0.8978, 0.8011, 0.0617], ["Si", 0.0041, 0.5006, 0.0607], ["C", 0.1498, 0.0504, 0.0321], ["C", 0.4594, 0.1493, 0.0286], ["C", 0.3507, 0.4463, 0.0321], ["C", 0.6475, 0.5511, 0.0327], ["C", 0.55, 0.8463, 0.0314], ["C", 0.8413, 0.9507, 0.0289], ["C", 0.7537, 0.2557, 0.029], ["C", 0.0578, 0.3528, 0.0284], ["C", 0.9494, 0.6517, 0.0313], ["C", 0.2421, 0.746, 0.029], ["Si", 0.9955, 0.0127, 0.0013], ["Si", 0.3044, 0.0871, 0.0012], ["Si", 0.2195, 0.3733, 0.9971], ["Si", 0.4934, 0.5131, 0.0018], ["Si", 0.3976, 0.7978, 0.0014], ["Si", 0.6992, 0.8677, 0.998], ["Si", 0.6007, 0.2352, 0.9969], ["Si", 0.9121, 0.3075, 0.9955], ["Si", 0.8003, 0.5892, 0.0025], ["Si", 0.0804, 0.7235, 0.9966], ["O", 0.7703, 0.4209, 0.4624], ["P", 0.897, 0.0569, 0.5489], ["P", 0.5631, 0.3337, 0.7674], ["O", 0.161, 0.3828, 0.419], ["Y", 0.7976, 0.0898, 0.7379], ["O", 0.5573, 0.8526, 0.3927], ["O", 0.7651, 0.9088, 0.6973], ["O", 0.6093, 0.896, 0.5307], ["O", 0.7368, 0.6176, 0.5107], ["O", 0.7017, 0.2651, 0.7677], ["O", 0.4902, 0.2657, 0.6552], ["O", 0.6582, 0.1678, 0.9561], ["O", 0.6365, 0.5468, 0.3909], ["O", 0.8535, 0.6228, 0.6649], ["O", 0.2733, 0.8701, 0.6388], ["P", 0.0434, 0.1747, 0.6145], ["O", 0.0175, 0.1072, 0.7216], ["P", 0.2758, 0.7991, 0.512], ["O", 0.7902, 0.7785, 0.4413], ["O", 0.7875, 0.8381, 0.6292], ["O", 0.4535, 0.0672, 0.9193], ["P", 0.1629, 0.353, 0.4626], ["O", 0.9254, 0.3155, 0.4135], ["P", 0.894, 0.7145, 0.6276], ["O", 0.0193, 0.3195, 0.6225], ["O", 0.8946, 0.902, 0.5475], ["O", 0.7579, 0.7263, 0.9788], ["O", 0.5929, 0.9723, 0.7613], ["O", 0.095, 0.532, 0.5436], ["P", 0.7083, 0.5976, 0.6825], ["O", 0.5713, 0.9606, 0.6495], ["O", 0.4725, 0.6761, 0.7376], ["O", 0.5504, 0.5496, 0.4707], ["O", 0.2468, 0.1137, 0.6836], ["O", 0.3729, 0.8083, 0.4781], ["O", 0.4436, 0.284, 0.7875], ["P", 0.594, 0.6324, 0.7578], ["O", 0.7088, 0.2404, 0.3906], ["O", 0.8478, 0.9604, 0.3894], ["O", 0.8742, 0.6365, 0.5924], ["O", 0.2568, 0.4847, 0.9643], ["P", 0.6834, 0.8732, 0.6631], ["P", 0.5925, 0.3108, 0.6837], ["O", 0.3739, 0.4587, 0.3923], ["P", 0.1295, 0.5069, 0.9349], ["O", 0.238, 0.2257, 0.4728], ["P", 0.918, 0.6928, 0.436], ["Y", 0.3823, 0.073, 0.6321], ["O", 0.2002, 0.6531, 0.6785], ["O", 0.6286, 0.925, 0.9585], ["O", 0.046, 0.3784, 0.9437], ["O", 0.5981, 0.4944, 0.7796], ["O", 0.2802, 0.7592, 0.3926], ["O", 0.036, 0.7745, 0.6334], ["P", 0.6616, 0.4844, 0.4957], ["P", 0.6797, 0.8792, 0.873], ["O", 0.3462, 0.9406, 0.9803], ["Y", 0.2876, 0.1448, 0.5329], ["O", 0.9195, 0.1024, 0.5923], ["P", 0.6766, 0.8999, 0.7905], ["P", 0.2363, 0.5074, 0.5285], ["O", 0.0227, 0.0754, 0.6512], ["P", 0.5941, 0.0495, 0.9319], ["O", 0.2999, 0.9134, 0.5404], ["O", 0.9688, 0.6182, 0.4696], ["O", 0.5247, 0.3592, 0.7219], ["O", 0.7411, 0.11, 0.5431], ["O", 0.9487, 0.1517, 0.9781], ["O", 0.4554, 0.6589, 0.9796], ["O", 0.8926, 0.5874, 0.4024], ["O", 0.222, 0.485, 0.4817], ["O", 0.1738, 0.5562, 0.8979], ["P", 0.5855, 0.0483, 0.5391], ["O", 0.1452, 0.0519, 0.3916], ["O", 0.5011, 0.0807, 0.5758], ["O", 0.0616, 0.6326, 0.9589], ["O", 0.634, 0.3788, 0.5239], ["O", 0.4366, 0.1467, 0.3915], ["O", 0.1261, 0.7864, 0.5028], ["O", 0.5419, 0.378, 0.9781], ["O", 0.7158, 0.223, 0.6898], ["O", 0.8026, 0.7927, 0.8704], ["O", 0.3219, 0.6452, 0.5308], ["O", 0.5024, 0.1151, 0.5076], ["O", 0.8208, 0.1598, 0.4643], ["O", 0.2593, 0.2239, 0.9782], ["O", 0.6501, 0.4636, 0.6674], ["O", 0.306, 0.3808, 0.5426], ["O", 0.6646, 0.733, 0.7867], ["O", 0.1853, 0.1347, 0.5968], ["O", 0.0407, 0.7692, 0.415], ["O", 0.0426, 0.8754, 0.9784], ["P", 0.8688, 0.2975, 0.456], ["O", 0.7231, 0.6026, 0.7259], ["O", 0.697, 0.0227, 0.8964], ["Y", 0.5949, 0.7712, 0.4793], ["Y", 0.9427, 0.6904, 0.5308], ["O", 0.1091, 0.8934, 0.6935], ["O", 0.6184, 0.9286, 0.8325], ["O", 0.0097, 0.3455, 0.4759], ["O", 0.0091, 0.1247, 0.5269], ["P", 0.1059, 0.0574, 0.6897], ["P", 0.1754, 0.7884, 0.6629], ["O", 0.8254, 0.9386, 0.7876], ["O", 0.8356, 0.4491, 0.9791], ["O", 0.6177, 0.7174, 0.6682]]}, "structure_after_r2scan": {"lattice_angstrom": [[8.708, 4.354, 0.0], [-4.354, 8.708, 0.0], [0.0, 0.0, 35.151]], "sites_fractional": [["Si", 0.0, 0.0018, 0.3706], ["Si", 0.2943, 0.0986, 0.3701], ["Si", 0.2298, 0.4072, 0.3756], ["Si", 0.5056, 0.5027, 0.3668], ["Si", 0.4183, 0.8061, 0.3688], ["Si", 0.7054, 0.9017, 0.3699], ["Si", 0.5793, 0.1936, 0.3682], ["Si", 0.8613, 0.2867, 0.3734], ["Si", 0.7809, 0.5876, 0.3702], ["Si", 0.1314, 0.7247, 0.3753], ["C", 0.2468, 0.2553, 0.3422], ["C", 0.3523, 0.9522, 0.3396], ["C", 0.4558, 0.654, 0.3384], ["C", 0.5456, 0.3482, 0.3382], ["C", 0.6464, 0.0472, 0.3393], ["C", 0.7546, 0.7469, 0.3412], ["C", 0.8435, 0.4424, 0.3415], ["C", 0.9448, 0.1535, 0.342], ["C", 0.0557, 0.8516, 0.341], ["C", 0.1495, 0.5536, 0.347], ["Si", 0.0965, 0.2038, 0.3108], ["Si", 0.202, 0.9009, 0.3092], ["Si", 0.3005, 0.6018, 0.3103], ["Si", 0.396, 0.3001, 0.3089], ["Si", 0.4995, 0.9998, 0.3085], ["Si", 0.6041, 0.7012, 0.3085], ["Si", 0.6975, 0.3971, 0.3085], ["Si", 0.7981, 0.0998, 0.3095], ["Si", 0.9045, 0.7985, 0.3102], ["Si", 0.9995, 0.499, 0.3122], ["C", 0.15, 0.05, 0.2787], ["C", 0.45, 0.15, 0.2787], ["C", 0.35, 0.45, 0.2787], ["C", 0.65, 0.55, 0.2787], ["C", 0.55, 0.85, 0.2787], ["C", 0.85, 0.95, 0.2787], ["C", 0.75, 0.25, 0.2787], ["C", 0.05, 0.35, 0.2787], ["C", 0.95, 0.65, 0.2787], ["C", 0.25, 0.75, 0.2787], ["Si", 0.0, 0.0, 0.2477], ["Si", 0.3, 0.1, 0.2477], ["Si", 0.2, 0.4, 0.2477], ["Si", 0.5, 0.5, 0.2477], ["Si", 0.4, 0.8, 0.2477], ["Si", 0.7, 0.9, 0.2477], ["Si", 0.6, 0.2, 0.2477], ["Si", 0.9, 0.3, 0.2477], ["Si", 0.8, 0.6, 0.2477], ["Si", 0.1, 0.7, 0.2477], ["C", 0.25, 0.25, 0.2168], ["C", 0.35, 0.95, 0.2168], ["C", 0.45, 0.65, 0.2168], ["C", 0.55, 0.35, 0.2168], ["C", 0.65, 0.05, 0.2168], ["C", 0.75, 0.75, 0.2168], ["C", 0.85, 0.45, 0.2168], ["C", 0.95, 0.15, 0.2168], ["C", 0.05, 0.85, 0.2168], ["C", 0.15, 0.55, 0.2168], ["Si", 0.1, 0.2, 0.1858], ["Si", 0.2, 0.9, 0.1858], ["Si", 0.3, 0.6, 0.1858], ["Si", 0.4, 0.3, 0.1858], ["Si", 0.5, 1.0, 0.1858], ["Si", 0.6, 0.7, 0.1858], ["Si", 0.7, 0.4, 0.1858], ["Si", 0.8, 0.1, 0.1858], ["Si", 0.9, 0.8, 0.1858], ["Si", 1.0, 0.5, 0.1858], ["C", 0.15, 0.05, 0.1548], ["C", 0.45, 0.15, 0.1548], ["C", 0.35, 0.45, 0.1548], ["C", 0.65, 0.55, 0.1548], ["C", 0.55, 0.85, 0.1548], ["C", 0.85, 0.95, 0.1548], ["C", 0.75, 0.25, 0.1548], ["C", 0.05, 0.35, 0.1548], ["C", 0.95, 0.65, 0.1548], ["C", 0.25, 0.75, 0.1548], ["Si", 0.0, 0.0, 0.1239], ["Si", 0.3, 0.1, 0.1239], ["Si", 0.2, 0.4, 0.1239], ["Si", 0.5, 0.5, 0.1239], ["Si", 0.4, 0.8, 0.1239], ["Si", 0.7, 0.9, 0.1239], ["Si", 0.6, 0.2, 0.1239], ["Si", 0.9, 0.3, 0.1239], ["Si", 0.8, 0.6, 0.1239], ["Si", 0.1, 0.7, 0.1239], ["C", 0.25, 0.25, 0.0929], ["C", 0.35, 0.95, 0.0929], ["C", 0.45, 0.65, 0.0929], ["C", 0.55, 0.35, 0.0929], ["C", 0.65, 0.05, 0.0929], ["C", 0.75, 0.75, 0.0929], ["C", 0.85, 0.45, 0.0929], ["C", 0.95, 0.15, 0.0929], ["C", 0.05, 0.85, 0.0929], ["C", 0.15, 0.55, 0.0929], ["Si", 0.1002, 0.2017, 0.0614], ["Si", 0.1979, 0.8976, 0.0618], ["Si", 0.2957, 0.5981, 0.0613], ["Si", 0.4027, 0.299, 0.0622], ["Si", 0.5044, 0.0008, 0.0615], ["Si", 0.5993, 0.7001, 0.0634], ["Si", 0.7012, 0.3982, 0.0616], ["Si", 0.796, 0.1036, 0.0602], ["Si", 0.8987, 0.7999, 0.0624], ["Si", 0.0041, 0.4985, 0.0609], ["C", 0.1495, 0.0484, 0.0321], ["C", 0.4584, 0.1496, 0.0294], ["C", 0.3515, 0.4484, 0.032], ["C", 0.6467, 0.5525, 0.0339], ["C", 0.5499, 0.8472, 0.0315], ["C", 0.8433, 0.9488, 0.0302], ["C", 0.7538, 0.2537, 0.0282], ["C", 0.0595, 0.3516, 0.0283], ["C", 0.9493, 0.6505, 0.0322], ["C", 0.2414, 0.7456, 0.0287], ["Si", 0.9954, 0.008, 0.0019], ["Si", 0.3046, 0.0863, 0.0025], ["Si", 0.2233, 0.3717, 0.999], ["Si", 0.4965, 0.5149, 0.0033], ["Si", 0.3977, 0.798, 0.0019], ["Si", 0.7038, 0.8678, 0.0007], ["Si", 0.5982, 0.2364, 0.9986], ["Si", 0.9216, 0.3108, 0.9914], ["Si", 0.7981, 0.5906, 0.0044], ["Si", 0.0779, 0.7188, 0.9975], ["O", 0.7981, 0.3974, 0.4692], ["P", 0.9678, 0.0416, 0.553], ["P", 0.6657, 0.3207, 0.7749], ["O", 0.1767, 0.3619, 0.4188], ["Y", 0.8976, 0.0835, 0.7423], ["O", 0.5608, 0.8521, 0.3926], ["O", 0.857, 0.8979, 0.7047], ["O", 0.6806, 0.8781, 0.5314], ["O", 0.7755, 0.5943, 0.5173], ["O", 0.8047, 0.2526, 0.7744], ["O", 0.5791, 0.2553, 0.6629], ["O", 0.6357, 0.1741, 0.9541], ["O", 0.6376, 0.5485, 0.3918], ["O", 0.9417, 0.6167, 0.6698], ["O", 0.3574, 0.8634, 0.6404], ["P", 0.1251, 0.167, 0.6164], ["O", 0.11, 0.1006, 0.7242], ["P", 0.3126, 0.7835, 0.512], ["O", 0.8125, 0.7735, 0.448], ["O", 0.8694, 0.835, 0.6363], ["O", 0.4927, 0.0244, 0.9065], ["P", 0.1903, 0.3359, 0.4618], ["O", 0.9349, 0.3121, 0.4145], ["P", 0.9747, 0.7108, 0.6315], ["O", 0.1077, 0.3112, 0.6261], ["O", 0.9664, 0.8876, 0.5563], ["O", 0.7572, 0.7271, 0.9804], ["O", 0.6836, 0.9581, 0.7663], ["O", 0.13, 0.5158, 0.543], ["P", 0.7996, 0.5889, 0.6885], ["O", 0.6528, 0.9537, 0.6614], ["O", 0.569, 0.6616, 0.7457], ["O", 0.5802, 0.5184, 0.4818], ["O", 0.3345, 0.1065, 0.6853], ["O", 0.411, 0.7949, 0.4786], ["O", 0.551, 0.271, 0.7969], ["P", 0.6933, 0.6171, 0.7642], ["O", 0.7132, 0.2399, 0.392], ["O", 0.8505, 0.9546, 0.3901], ["O", 0.9453, 0.6326, 0.5971], ["O", 0.2381, 0.469, 0.961], ["P", 0.7689, 0.8657, 0.6712], ["P", 0.684, 0.3, 0.6904], ["O", 0.3759, 0.4621, 0.3924], ["P", 0.1003, 0.4889, 0.9372], ["O", 0.272, 0.2122, 0.4722], ["P", 0.9339, 0.6841, 0.4378], ["Y", 0.472, 0.0628, 0.6345], ["O", 0.289, 0.6479, 0.6807], ["O", 0.6464, 0.9288, 0.9593], ["O", 0.0174, 0.3603, 0.9501], ["O", 0.7024, 0.482, 0.7868], ["O", 0.2841, 0.7595, 0.3929], ["O", 0.1185, 0.7671, 0.6364], ["P", 0.7, 0.4581, 0.5045], ["P", 0.782, 0.9101, 0.8768], ["O", 0.3531, 0.9437, 0.9801], ["Y", 0.3253, 0.1281, 0.5309], ["O", 0.9957, 0.1025, 0.5949], ["P", 0.7722, 0.8862, 0.7937], ["P", 0.2699, 0.4904, 0.5269], ["O", 0.1063, 0.0672, 0.6536], ["P", 0.6078, 0.0433, 0.9319], ["O", 0.341, 0.8958, 0.5409], ["O", 0.9932, 0.6049, 0.4697], ["O", 0.6225, 0.3463, 0.7299], ["O", 0.815, 0.0922, 0.5449], ["O", 0.9448, 0.1429, 0.9785], ["O", 0.4516, 0.6569, 0.9801], ["O", 0.8912, 0.5849, 0.4047], ["O", 0.2506, 0.4693, 0.4805], ["O", 0.1128, 0.5108, 0.8966], ["P", 0.6582, 0.0258, 0.5446], ["O", 0.148, 0.0513, 0.3917], ["O", 0.6057, 0.0382, 0.5856], ["O", 0.0522, 0.6238, 0.9596], ["O", 0.6843, 0.3563, 0.5345], ["O", 0.439, 0.1472, 0.3918], ["O", 0.1633, 0.7721, 0.5026], ["O", 0.54, 0.3791, 0.9795], ["O", 0.8089, 0.2136, 0.6959], ["O", 0.8691, 0.7966, 0.8869], ["O", 0.3563, 0.6282, 0.5301], ["O", 0.557, 0.1011, 0.5193], ["O", 0.8581, 0.1381, 0.4646], ["O", 0.2619, 0.2227, 0.979], ["O", 0.7398, 0.4539, 0.6745], ["O", 0.3415, 0.3647, 0.5409], ["O", 0.763, 0.7216, 0.7932], ["O", 0.2634, 0.1225, 0.5979], ["O", 0.049, 0.7628, 0.4156], ["O", 0.0413, 0.8699, 0.9788], ["P", 0.896, 0.2797, 0.4572], ["O", 0.8199, 0.592, 0.7322], ["O", 0.7513, 0.0339, 0.9012], ["Y", 0.6278, 0.7405, 0.4843], ["Y", 0.9818, 0.6786, 0.5314], ["O", 0.1971, 0.8864, 0.6958], ["O", 0.7128, 0.9209, 0.8377], ["O", 0.0396, 0.3247, 0.4768], ["O", 0.0793, 0.1027, 0.5289], ["P", 0.1938, 0.0501, 0.6911], ["P", 0.2606, 0.7817, 0.6646], ["O", 0.9189, 0.9302, 0.7937], ["O", 0.8269, 0.4522, 0.9812], ["O", 0.7056, 0.709, 0.6762]]}, "definitions": "The barrier for holes is the channel's valence edge less the insulator's, and that for electrons is the insulator's conduction edge less the channel's. By our own rule, the glass's valence edge passes over one filled level for every 20 anions, which in oxides usually puts it 0.2 to 0.7 eV under the highest, and with nitrogen can put it further. Its conduction edge passes over up to as many empty levels that are spread over fewer than ten atoms.", "run_times": ["r²SCAN and HSE06 on the channel's crystal in our DFT code (8 atoms): 9 s on 16 vCPUs (AMD EPYC).", "melt, quench and vibrations of the glass with PET-MAD, 6 runs (112 atoms): 2,803 to 3,543 s each on 4 vCPUs (AMD EPYC).", "r²SCAN relaxation of the glass in our DFT code, 6 runs (112 atoms): 217 to 678 s each on 16 vCPUs (AMD EPYC).", "levels of the glass in our DFT code, once with HSE06 and twice with dielectric-dependent PBE0, 6 runs (112 atoms): 293 to 518 s each on 16 vCPUs (AMD EPYC, Intel Xeon).", "melt and quench of the insulator on the channel with PET-MAD, 10 runs (236 atoms): 594 to 3,563 s each on 16 vCPUs (AMD EPYC, Intel Xeon).", "r²SCAN relaxation of the stack in our DFT code, 10 runs (236 atoms): 132 to 321 s each on 16 vCPUs (AMD EPYC)."]}